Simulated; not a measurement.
{"formula": "Cd2TeSe", "space_group": "P3m1", "property": "spontaneous polarisation and its reversal", "method": {"name": "r²SCAN+rVV10, with a search for a non-polar structure from which the Berry phase could be followed, at 0 K", "program": "The DFT code, with our own scripts for that search", "known_error": "In our tests on eight crystals a second program repeated the reference's energy within about 4 meV per atom, but those references all had sound paths to their crystals, and lay less than 200 meV per atom above them."}, "notes": ["The reference was relaxed with its symmetry held, and is given with its own axes, origin and order of sites.", "The search went on to far references, which take a large shear, or a shift of over 1.2 Å for some atom or 0.56 Å as a root mean square.", "Of two far references that were found, DFT was given only the one that a learned potential, PET-OMat, chose after relaxing each itself. No value here is the potential's.", "The values leave out spin–orbit coupling.", "The remaining notes are on the crystal's structure and ground state.", "Without spin–orbit coupling, a narrow gap in r²SCAN+rVV10 of a compound of Sb, Te, Hg or Tl can be too wide as well as too narrow.", "With spin–orbit coupling a gap in r²SCAN+rVV10 is usually too narrow, so it needn't be nearer the real one than the gap without."], "caution": "Some of these results are doubtful; see the notes after them.", "structure": {"cell": {"a": 4.459, "c": 7.303}, "sites": [["Cd", "1a", 0, 0, 0], ["Cd", "1b", "1/3", "2/3", 0.4678], ["Te", "1a", 0, 0, 0.613], ["Se", "1b", "1/3", "2/3", 0.1059]], "relaxed_in": "r²SCAN+rVV10", "starting_structure": "a calculated one from the Materials Project"}, "values": {"spontaneous_polarisation_μC_per_cm2": null, "switching_barrier_upper_bound_meV_per_atom": null, "polar_well_depth_upper_bound_meV_per_atom": null, "ideal_switching_field_upper_bound_MV_per_cm": null, "reference_energy_above_the_crystal_meV_per_atom": 129, "reference_structure": {"space_group": "P-6m2", "cell": {"a": 4.742, "c": 6.221}, "sites": [["Cd", "1a", 0, 0, 0], ["Cd", "1d", "1/3", "2/3", 0.5], ["Te", "1b", 0, 0, 0.5], ["Se", "1c", "1/3", "2/3", 0]]}}, "ground_state": {"method": "r²SCAN+rVV10", "program": "dft", "energy_above_hull_meV_per_atom": 21, "magnetic_order": "none"}, "notes_on_the_results": {"notes": ["No polarisation or barrier is given. The reference is a non-polar structure halfway to the reversed crystal, but it has no gap, or one under 0.15 eV, in r²SCAN+rVV10 (whose gaps are usually too narrow). Each atom is taken straight to a nearby place of its kind in the reversed copy, so routes on which a group turns far, and most on which layers slide, aren't tried.", "With no path to it, a reference this high says little of how firmly the crystal is polar, and no depth is given for the polar well.", "A far one, in space group P4/mmm, lies 107 meV per atom above the crystal. It gives no polarisation, since it has no gap, or one under 0.15 eV, in r²SCAN+rVV10 (whose gaps are usually too narrow).", "The remaining notes are on the crystal's structure and ground state.", "Another structure of this formula, one from the Materials Project in space group P-4m2, lies 6 meV per atom below the crystal."]}, "run_times": {"this_property": ["r²SCAN+rVV10 relaxation, 4 runs (4 atoms): from 14 s (392 k-points, 4 steps) to 19 s (144 k-points, 10 steps) on 4 vCPUs (AMD EPYC), summing to 66 s.", "r²SCAN+rVV10 relaxation, 2 runs (4 atoms, 4 steps): 10 s (2,048 k-points) and 15 s (2,156 k-points) on 16 vCPUs (AMD EPYC).", "r²SCAN+rVV10 single point with band energies, 2 runs (4 atoms, 567 k-points): 10 s (bands at 18 k-points) and 13 s (bands at 163 k-points) on 4 vCPUs (AMD EPYC).", "r²SCAN+rVV10 single point with band energies (4 atoms, 567 k-points, bands at 488 k-points): 9 s on 16 vCPUs (Intel Xeon).", "The learned potential PET-OMat, screening of polarisation-switching paths (4 atoms, 2 paths): 12 s on 4 vCPUs (AMD EPYC).", "Together these used 16 vCPU-minutes."]}}